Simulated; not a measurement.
{"material": "amorphous Si₃₃Se₆₇", "nominal_atomic_percent": {"Se": 67.0, "Si": 33.0}, "how_its_cells_were_made": "A learned potential (a NEP) cooled 6 melts of about 100 atoms (starting temperature 1200 K) at 0.7 K/ps, under 0.3 GPa, and another, PET-MAD, annealed them. VASP, in r²SCAN+rVV10 without spin, then relaxed each glass's atoms and volume at 0 K. The melts were cooled under a load, which was chosen to bring six trial glasses near their measured densities. So fast a quench leaves more disorder than a real glass has, and the composition may really crystallise or unmix.", "cell": "Number 4 of 6. One cell's values scatter about the glass's.", "atoms_in_the_cell": {"Se": 67, "Si": 33}, "structure": {"method": "A learned potential's quench, last relaxed in r²SCAN+rVV10 by our DFT code.", "cubic_cell_side_angstrom": 14.831, "positions_angstrom": {"Se": [[5.68, 1.7, 10.74], [9.5, 1.3, 10.48], [8.29, 9.01, 0.75], [2.42, 7.08, 5.07], [3.18, 5.72, 12.86], [14.38, 3.68, 7.35], [10.38, 6.84, 8.39], [14.0, 2.35, 0.94], [5.47, 9.05, 3.7], [11.94, 9.67, 6.41], [7.98, 7.8, 12.04], [2.3, 14.47, 11.34], [4.98, 8.66, 14.3], [0.78, 12.77, 7.77], [8.31, 2.38, 4.09], [13.01, 3.12, 4.2], [12.0, 8.6, 2.51], [7.01, 11.52, 6.19], [2.27, 3.21, 4.99], [7.87, 13.28, 9.35], [2.12, 11.41, 13.15], [5.52, 2.06, 1.95], [14.6, 14.71, 3.98], [6.6, 5.56, 14.59], [11.34, 12.77, 0.03], [3.59, 2.29, 13.87], [13.4, 9.98, 13.83], [1.68, 8.71, 0.58], [10.45, 11.77, 3.68], [11.49, 5.16, 1.46], [8.97, 8.09, 5.2], [12.22, 6.1, 5.22], [2.38, 1.11, 7.98], [5.23, 8.4, 7.15], [8.96, 6.33, 3.64], [10.56, 3.07, 7.31], [7.58, 2.28, 13.64], [6.32, 10.14, 9.73], [10.33, 9.18, 14.4], [1.14, 5.1, 13.9], [13.44, 10.49, 9.76], [14.21, 11.01, 4.11], [3.14, 4.83, 8.0], [8.27, 4.52, 10.44], [7.14, 2.49, 7.64], [7.27, 13.71, 2.74], [2.46, 10.01, 9.12], [9.15, 14.52, 6.12], [11.1, 0.45, 2.67], [3.51, 5.91, 1.76], [3.4, 14.15, 2.11], [7.67, 11.5, 12.93], [13.76, 0.8, 9.6], [13.73, 13.45, 12.35], [0.28, 12.86, 0.88], [5.42, 14.17, 13.92], [4.41, 13.18, 8.46], [5.42, 0.31, 5.33], [0.14, 5.8, 2.68], [1.13, 3.21, 10.77], [5.48, 5.34, 5.01], [12.16, 4.08, 10.32], [1.04, 8.14, 11.7], [14.27, 6.94, 8.76], [3.21, 11.17, 5.48], [10.04, 10.45, 10.62], [12.13, 7.52, 11.53]], "Si": [[8.96, 2.92, 8.94], [5.27, 10.16, 5.71], [7.77, 2.47, 11.4], [0.92, 12.64, 11.6], [13.92, 12.85, 2.82], [11.18, 6.59, 3.23], [6.31, 11.95, 8.35], [7.06, 7.75, 14.11], [2.83, 11.74, 7.65], [7.97, 11.43, 10.66], [8.86, 1.98, 6.25], [0.78, 9.55, 13.47], [1.78, 3.17, 7.23], [13.43, 4.17, 2.2], [12.06, 10.19, 4.17], [5.31, 0.1, 3.09], [10.94, 7.62, 6.32], [3.32, 5.08, 5.74], [13.21, 1.31, 2.86], [11.67, 13.11, 2.27], [5.54, 1.41, 12.97], [12.27, 6.28, 9.61], [0.7, 11.39, 9.6], [13.46, 12.23, 14.25], [9.1, 9.74, 12.56], [1.46, 6.41, 0.89], [1.18, 1.06, 9.94], [4.33, 0.73, 0.54], [7.61, 0.2, 4.56], [4.5, 6.44, 14.63], [4.66, 7.46, 5.15], [14.04, 3.08, 9.51], [13.95, 8.41, 10.51]]}}, "density": {"method": "The volume that VASP's r²SCAN+rVV10 gave after the learned potential's quench.", "known_error": "It was about 4% under the measured density in 32 chalcogenide glasses and films.", "g_per_cm3": 3.16}, "thermal_conductivity": {"method": "Calculated by the harmonic theory of Allen and Feldman, in r²SCAN+rVV10 without spin, by our plane-wave PAW DFT code. That relaxed the cell's atoms again at its volume, to 0.003 eV/Å, and found its force constants by perturbation theory, at 300 eV and Γ. They were interpolated to 4×4×4 wavevectors, with the long-ranged forces of the Born charges. A mode's diffusivity sums its couplings to the others by the heat flux, and we gave that sum's delta function a Gaussian's standard deviation of 0.49 meV, which is four spacings of the lower half of the modes. The modes have Bose–Einstein statistics, and the structure is frozen at every temperature. Anharmonicity, the long free paths of sound waves, any electrons' heat and a film's interfaces are left out.", "known_error": "It usually reads low, and it failed its check on changes. For about 35 chalcogenide glasses and films at room temperature, it gave a median of about 0.75 of the measured value, and 0.6 to 1.15 for eight in ten. Most bulk selenides read about 0.7, as did Ge₂Sb₂Te₅, the best-measured film, while one laboratory's films and two Te-rich glasses mostly read high. It followed the changes among bulk Ge–Ga–Se glasses, but among like tellurides it did worse than assuming none. Other temperatures are unchecked, and many such glasses soften or crystallise below 600 K.", "cautions": ["Some of these results are doubtful; see the notes after them."], "at_300_k_w_per_m_k": 0.169, "along_x_y_and_z_at_300_k_w_per_m_k": [0.0937, 0.185, 0.23], "by_temperature_w_per_m_k": {"100 K": 0.123, "150 K": 0.142, "200 K": 0.156, "250 K": 0.164, "300 K": 0.169, "400 K": 0.176, "500 K": 0.179, "600 K": 0.181}, "notes_on_the_results": {"cautions": ["In this cell, halving or doubling the Gaussian changes the value at 300 K by 10%."]}}, "dielectric_response": {"method": "Perturbation theory in r²SCAN+rVV10 by our DFT code, on one shifted k-point, with the ions' part from the harmonic modes at Γ. One soft mode can dominate that part in a cell.", "known_error": "These weren't checked against measurements, and defect levels in a quenched cell's gap can inflate them. In 99 chalcogenide cells the electronic constant was a median 6% above that of a method in VASP, and the static one 9%.", "electronic_dielectric_constant": 4.26, "static_dielectric_constant": 5.27, "mean_born_charges_e": {"Se": -1.02, "Si": 2.08}}, "run_times": ["r²SCAN+rVV10 relaxation, perturbation theory with a field and Allen–Feldman sums in our DFT code (100 atoms): 945 s on 16 vCPUs (AMD EPYC)."]}